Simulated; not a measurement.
{"step": "CH2OH* → CH2* + OH*", "face": "ScSi(010)", "about": "Part of a network of reactions for the thermal atomic layer deposition of ScSi on itself. The slab was cut from the crystal at rev-vdW-DF2's lattice (a = 3.975, b = 9.870, c = 3.658 Å), and is 7.6 Å thick, with its lowest 50% of atoms held and Sc and Si outermost. In rev-vdW-DF2 it had the lowest surface energy of 26 endings of 9 low-index faces that aren't polar, each in its smallest cell, at chemical potentials midway between those of the film's equilibria with its two neighbouring solids. In rev-vdW-DF2's tests of this slab with Cl, CO and an adatom, a finer k-mesh than the energies' moved an energy of adsorption by up to 0.01 eV (0.6%), a wider cell (where the site was the same) by 0.007 eV (0.3%), and more held layers by 0.02 eV (1.1%), where the percentages are of those energies' mean size. Its low work function can bring the program's warning of density in the vacuum, but 7.5 Å more vacuum moved the energies of HN(CH₃)₂, CH₃ and Br by at most 0.001 eV (0.1% of their binding).", "method": "Plane-wave PAW DFT in our DFT code. rev-vdW-DF2 made the structures and vibrations, from starts that learned potentials proposed, and r²SCAN+rVV10, optB88-vdW and RPBE are single points on those structures. optB88-vdW is close kin to rev-vdW-DF2, so their agreement shows little, and RPBE has no dispersion, so it binds large fragments too weakly. A star marks what is adsorbed. Each fragment is alone in its cell on a clean face, where a film that grows is crowded and rough. Energies are electronic, with no zero-point energy unless they say so. The slab is Sc32Si32, with its lowest 32 atoms held, in a cell of 1.16 nm² by 25 Å, with a dipole correction. Its k-mesh is 2×2 shifted for structures and 3×3 for energies, which are extrapolated from a Gaussian smearing of 0.2 eV. Each energy had a search for lower electronic states. rev-vdW-DF2's also tested for a magnet, and the other methods have spin only where it found one. Wavenumbers are with the slab held still, so by the reduced mass the stretch of a bond to one of its atoms is too low, by up to about half where that atom is much the lighter. Reactants and products are each at their lowest found, and apart, from runs that aren't among those timed here. Atoms count as bonded within 1.22 times the sum of their covalent radii plus 0.1 Å, and hollows of different stacking aren't told apart.", "search": "The learned potential PET-MAD began 18 scans and 40 guesses with the bonds half made, and refined the lowest, which it also tried at 24 other places. Another learned potential climbed from 32 copies of the lowest tops. DFT tried 2 of the lowest paths, and a lower one may exist. Moves between sites and conformers are taken to be faster than the step. One calculator jumped between all these structures, which is the likely cause of any warning on its trajectory's energy.", "known_errors": ["Against 15 barriers of small molecules on Ru, Rh, Ir and NiAl, derived from measurements (three are those of functionals that match molecular beams, one of them RPBE), the mean absolute error was 0.41 eV (46% of the mean size) in rev-vdW-DF2, 0.50 (55%) in r²SCAN+rVV10, 0.35 (39%) in optB88-vdW and 0.16 (18%) in RPBE. On average rev-vdW-DF2 put the 7 from the gas 0.56 eV (77%) too low, the 5 splittings on the surface 0.29 eV (31%) too low and the 3 recombinations 0.28 eV (22%) too high. In rev-vdW-DF2, 29 differences between them of over 0.2 eV (0.87 on average) were 58% off, and 86% had the right sign. So rev-vdW-DF2 missed our pass mark (0.2 eV and 25%, with differences under 50% off and 85% right in sign). RPBE met it. Trends between faces are barely tested. No measured case had a halogen, a precursor or a large ligand, or was on Mo or a silicide.", "A random 162 steps were searched again on PET-MAD alone, about three times as hard and from another seed. In rev-vdW-DF2 its top was over 0.1 eV lower (about 14% of a typical barrier) in 24, and that much higher in 11. Only 10 of the lower ones were converged saddles that lead to the products, and those were at most 0.5 eV lower.", "As a test of the program alone, VASP made r²SCAN+rVV10 single points on the same structures for 1099 steps of smaller fragments without spin. Its barriers differed from our DFT code's by a mean 0.004 eV (0.6% of their mean size), and by at most 0.03."], "outcome": "The top is a saddle that was converged on DFT's forces, with a negative curvature along its mode. DFT relaxations from its two sides gave the structures before and after it. Those could stop at 0.05 eV/Å, so either may be a shelf and no true minimum.", "top_above_the_reactants_eV": {"rev-vdW-DF2": 0.64, "r²SCAN+rVV10": 0.7, "optB88-vdW": 0.59, "RPBE": 0.63, "range": "0.11 eV, 17% of their mean size (0.11 eV without RPBE)"}, "reaction_energy_eV": {"rev-vdW-DF2": -1.26, "r²SCAN+rVV10": -1.31, "optB88-vdW": -1.27, "RPBE": -1.14, "range": "0.17 eV, 14% of their mean size (0.05 eV without RPBE)", "signs": "agree"}, "rates": {"about": "By transition-state theory, at kT/h over the highest in free energy of the top and the two sides, with no tunnelling, diffusion or count of equivalent paths. Where two fragments meet, a constant is per site, and is to be multiplied by both coverages. The adsorbate's atoms vibrate harmonically on a rigid slab, with imaginary modes and those under 50 cm⁻¹ raised to that, which understates the entropy of what is loosely bound.", "°C": [200, 300, 400], "forward": {"rev-vdW-DF2_zero_point_change_to_the_top_eV": -0.1, "rev-vdW-DF2_prefactor_over_the_top_at_300_°C_per_s": "1.6e+13", "log10_rate_constant_per_s": {"rev-vdW-DF2": [7.4, 8.5, 9.3], "r²SCAN+rVV10": [6.8, 8.0, 8.8], "optB88-vdW": [8.0, 9.0, 9.7], "RPBE": [7.5, 8.6, 9.4], "range": [1.2, 1.0, 0.9], "range_without_RPBE": [1.2, 1.0, 0.9]}}, "backward": {"rev-vdW-DF2_zero_point_change_to_the_top_eV": 0.0, "rev-vdW-DF2_prefactor_over_the_top_at_300_°C_per_s": "3.1e+13", "log10_rate_constant_per_s": {"rev-vdW-DF2": [-6.8, -3.2, -0.7], "r²SCAN+rVV10": [-8.0, -4.2, -1.5], "optB88-vdW": [-6.4, -2.9, -0.4], "RPBE": [-5.4, -2.1, 0.3], "range": [2.6, 2.1, 1.8], "range_without_RPBE": [1.6, 1.3, 1.1]}}}, "in_rev-vdW-DF2": {"apart": {"CH2OH*": "C to 1 Sc; O to 1 Sc", "CH2*": "C to 2 Sc and 1 Si", "OH*": "O to 2 Sc"}, "along_the_path": {"before": {"eV_against_the_top_on_the_structures_mesh": -0.61, "parting_C1–O4_Å": 1.5, "bonded": "C to 1 Sc; O to 1 Sc"}, "top": {"eV_against_the_top_on_the_structures_mesh": 0.0, "parting_C1–O4_Å": 2.06, "bonded": "C to 1 Sc; O to 1 Sc"}, "after": {"eV_against_the_top_on_the_structures_mesh": -1.48, "parting_C1–O4_Å": 3.69, "bonded": "C to 2 Sc; O to 2 Sc"}}, "at_the_top": {"bonds_to_the_slab_Å": {"C1–Sc(s)": [2.27], "O4–Sc(s)": [1.98]}, "own_bonds_Å": {"C1–H2": 1.1, "C1–H3": 1.1, "O4–H5": 0.97}, "bader_charge_e": -0.98, "bader_charges_e": {"C1": -0.41, "H2": 0.0, "H3": -0.02, "O4": -1.11, "H5": 0.55}, "work_function_eV": {"clean": 2.93, "with_it": 3.12}, "d_band_centre_of_the_bonded_atoms_when_clean_eV": 1.38, "moment_of_the_cell_μB": 0.36, "largest_move_of_a_slab_atom_Å": 0.3, "wavenumbers_cm-1": "405i 87 123 126 181 321 437 457 598 772 921 1300 2921 3008 3761", "structure_Å": "C1 0.00 0.00 2.11; H2 0.65 -0.59 2.78; H3 -0.67 0.63 2.73; O4 -1.36 -1.54 2.23; H5 -1.87 -1.26 3.00; Sc(s) 0.80 0.84 0.16; Sc(s) -1.49 -1.65 0.26"}}, "run_times": ["a search for a fragment's poses with the learned potential PET-MAD (69 atoms): 145 s on 16 vCPUs (Intel Xeon).", "a search for a step's saddles with the learned potential PET-MAD (69 atoms): 679 s on 16 vCPUs (Intel Xeon).", "rev-vdW-DF2 search for a saddle and its ends in our DFT code, with the learned potential PET-MAD choosing the steps (69 atoms): 484 s on 16 vCPUs (AMD EPYC).", "rev-vdW-DF2 relaxation of a slab in our DFT code (64 atoms): 66 s on 16 vCPUs (Intel Xeon).", "rev-vdW-DF2 single point on a slab in our DFT code, with a search for lower electronic states, 3 runs (64 to 69 atoms): 26 to 936 s each on 16 vCPUs (AMD EPYC, Intel Xeon).", "r²SCAN+rVV10 single point on a slab in our DFT code, with a search for lower electronic states, 2 runs (64 to 69 atoms): 99 to 321 s each on 16 vCPUs (AMD EPYC, Intel Xeon).", "optB88-vdW single point on a slab in our DFT code, with a search for lower electronic states, 2 runs (64 to 69 atoms): 34 to 513 s each on 16 vCPUs (AMD EPYC, Intel Xeon).", "RPBE single point on a slab in our DFT code, with a search for lower electronic states, 2 runs (64 to 69 atoms): 48 to 454 s each on 16 vCPUs (Intel Xeon).", "searches for saddles and their ends with a learned potential, and not DFT (69 atoms): 23 s on one shared H100.", "rev-vdW-DF2 force constants of an adsorbate by finite differences in our DFT code (69 atoms): 289 s on 16 vCPUs (AMD EPYC)."]}